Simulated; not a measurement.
{"formula": "CsK2Yb(PO4)2", "space_group": "P-3m1", "property": "dielectric response", "method": {"name": "r²SCAN finite displacements for the vibrations and the Born charges, by forces and Berry phases, and HSE06 perturbation theory for the electronic permittivity, at 0 K, in its magnetic order", "program": "dft", "known_error": "In our tests of this method on magnetic insulators in which HSE06 gave a value, most of them with a U, the electronic permittivity was typically 5% from the measured one (12 crystals, whose mean errors reached 10%), and the static one typically 7% (15, many measured at room temperature, whose mean errors reached 21%)."}, "notes": ["Perturbation theory here doesn't take r²SCAN with spin, so the electronic permittivity is HSE06's, on the same structure.", "The indices and the reflectance, at normal incidence, hold well below the gap and above the vibrations, and the polarisability is by Clausius and Mossotti's relation. A single permittivity is a mean over directions, and the single index and the reflectance follow from the mean electronic permittivity. The principal indices are listed lowest first, and the birefringence is their spread.", "Tensors have x along a and y in the plane of a and b, and a Born tensor is that of the atom at its site's listed position, with a row for each direction of the field. An element's sites are numbered in the structure's order.", "The listed frequencies are harmonic, at Γ and transverse, with each degenerate set given once. Stability away from Γ wasn't calculated.", "The values leave out spin–orbit coupling.", "The remaining notes are on the crystal's structure and ground state.", "r²SCAN binds trivalent Yb too weakly, by about 0.6 eV for each Yb atom beyond its usual error, and divalent YbCl₂ by 0.4, in our tests against measurement. It also puts Yb's filled 4f levels too high, which narrows the gap of a compound of divalent Yb or closes it.", "Beside the open 4f shell of trivalent Ce, Eu or Yb, the gap in r²SCAN usually opens at the 4f levels, and was 4 to 8 times too narrow in our tests on five oxides.", "With spin–orbit coupling a gap in r²SCAN is usually too narrow, so it needn't be nearer the real one than the gap without.", "r²SCAN can choose the wrong magnetic order, or give one to a crystal that really has none."], "caution": "Some of these results are doubtful; see the notes after them.", "values": {"static_permittivity": 8.4, "electronic_permittivity": 2.64, "ionic_permittivity": 5.76, "refractive_index": 1.63, "principal_refractive_indices": [1.612, 1.632, 1.632], "birefringence": 0.02, "reflectance_below_the_gap": 0.057, "electronic_polarisability_Å3_per_formula_unit": 18.4, "static_permittivity_tensor": [[8.71, 0, 0], [0, 8.71, 0], [0, 0, 7.79]], "electronic_permittivity_tensor": [[2.66, 0, 0], [0, 2.66, 0], [0, 0, 2.6]], "born_charges_e": [{"site": "Cs", "mean": 1.36, "tensor": [[1.31, 0, 0], [0, 1.31, 0], [0, 0, 1.46]]}, {"site": "K", "mean": 1.23, "tensor": [[1.21, 0, 0], [0, 1.21, 0], [0, 0, 1.25]]}, {"site": "Yb", "mean": 3.97, "tensor": [[4.21, 0, 0], [0, 4.21, 0], [0, 0, 3.5]]}, {"site": "P", "mean": 3.7, "tensor": [[4.0, 0, 0], [0, 4.0, 0], [0, 0, 3.11]]}, {"site": "O1", "mean": -1.72, "tensor": [[-1.42, 0, 0], [0, -1.42, 0], [0, 0, -2.33]]}, {"site": "O2", "mean": -1.96, "tensor": [[-2.65, 0.8, -0.7], [0.8, -1.73, 0.41], [-0.55, 0.31, -1.5]]}], "infrared_active_frequencies_cm-1": [64, 96, 107, 136, 150, 193, 210, 383, 528, 573, 971, 973, 1101], "permittivity_that_each_adds": [0.52, 0.0, 1.01, 0.39, 0.1, 2.48, 0.56, 0.01, 0.05, 0.07, 0.46, 0.02, 0.09], "other_optical_frequencies_cm-1": [59, 103, 103, 149, 160, 190, 219, 409, 552, 576, 971, 992, 1150], "highest_polar_longitudinal_frequency_cm-1": 1165}, "structure": {"cell": {"a": 5.64, "c": 7.903}, "sites": [["Cs", "1a", 0, 0, 0], ["K", "2d", "1/3", "2/3", 0.2579], ["Yb", "1b", 0, 0, 0.5], ["P", "2d", "1/3", "2/3", 0.7296], ["O", "2d", "1/3", "2/3", 0.9209], ["O", "6i", 0.1845, 0.8155, 0.6607]], "relaxed_in": "r²SCAN", "starting_structure": "a measured one from the Crystallography Open Database"}, "ground_state": {"method": "r²SCAN", "program": "dft", "energy_above_hull_meV_per_atom": 0, "magnetic_order": "ferromagnetic", "kind_of_order_is_decided_in_this_method": false}, "notes_on_the_results": {"notes": ["Of the 5.76 that the ions add to the mean permittivity, 2.48 comes from the vibration at 193 cm⁻¹ (kinetic energy 48% O, 39% Yb and 10% P), 1.01 from that at 107 cm⁻¹ (50% K, 17% Cs, 15% Yb and 13% O) and 0.56 from that at 210 cm⁻¹ (54% Yb, 33% O and 13% P). The lowest vibration that adds 0.1 or more is at 64 cm⁻¹ (76% Cs and 14% Yb), and adds 0.52. The polar vibrations' mean frequency, weighted by what each adds and taken over inverse squares, is 134 cm⁻¹.", "The lowest optical vibration's kinetic energy is 75% O and 20% K, and the highest one's 57% O and 43% P.", "Where the gap without exact exchange is narrow or closed, as it is here, HSE06's electronic permittivity can be far off.", "The structure's symmetry forbids piezoelectricity.", "For comparison, the crystal was relaxed again and calculated wholly in PBEsol, with a U of 5.4 eV on Yb. Its volume there is 1.0% smaller. Its gap on the k-mesh is then 1.41 eV. That gives a mean electronic permittivity of 2.98 and a static one of 9.60, with the lowest vibration at 56 cm⁻¹. That relaxation, and any run in PBEsol with phonons or Berry phases, count in this record's times, but not in its values.", "The remaining notes are on the crystal's structure and ground state.", "The magnetic order is undecided, since the lowest states are too close to rank with confidence.", "The gap depends on the order: in r²SCAN and on the same k-points, another state, with opposed spins and no net moment, has a gap that is 0.07 eV wider."]}, "run_times": {"this_property": ["r²SCAN finite-difference Γ-point phonons with their ground state (14 atoms, 144 k-points, spin-polarised): 5.7 min on 16 vCPUs (AMD EPYC).", "r²SCAN single point with Berry-phase polarisation, 13 runs (14 atoms, 245 k-points, spin-polarised): 37 s to 2.4 min each on 16 vCPUs (AMD EPYC), summing to 21 min.", "HSE06 single point (14 atoms, 36 k-points, spin-polarised): 81 s on 16 vCPUs (AMD EPYC).", "HSE06 DFPT permittivity and Born charges with their ground state (14 atoms, 36 k-points, spin-polarised): 6.6 min on 32 vCPUs (AMD EPYC).", "PBEsol+U single point, 5 runs (14 atoms, spin-polarised): from 8 s (36 k-points, light settings) to 38 s (240 k-points) on 4 vCPUs (AMD EPYC), summing to 86 s.", "PBEsol+U search for the lowest filling of the orbitals, 2 runs (14 atoms, 18 k-points, spin-polarised, light settings): 9 to 28 s each on 4 vCPUs (AMD EPYC).", "PBEsol+U relaxation (14 atoms, 48 k-points, spin-polarised, 7 steps): 53 s on 4 vCPUs (AMD EPYC).", "PBEsol+U single point with band energies (14 atoms, 240 k-points, bands at 40 k-points, spin-polarised): 14 s on 16 vCPUs (AMD EPYC).", "PBEsol+U single point with band energies (14 atoms, 240 k-points, bands at 11 k-points, spin-polarised): 40 s on 4 vCPUs (AMD EPYC).", "PBEsol+U DFPT Γ-point phonons, permittivity and Born charges with their ground state (14 atoms, 144 k-points, spin-polarised): 6.7 min on 16 vCPUs (AMD EPYC).", "Together these used 13 vCPU-hours."]}}